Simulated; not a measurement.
{"formula": "BaCdS2", "space_group": "Pnma", "property": "refractive index and optical absorption", "method": {"name": "r²SCAN+rVV10 by independent particles, moved to HSE06's gap, without excitons, local fields, phonons or spin–orbit coupling", "program": "dft", "known_error": "In our tests on 54 crystals with direct gaps over 1.2 eV, it missed the refractive index measured below the gap by 3% on average, while Abbe numbers were about a quarter too high, and absorption near the edge was often only half the measured."}, "notes": ["The onsets share the error of HSE06's gap. In our tests on 150 semiconductors to which it gave 1 to 4 eV, HSE06 missed the measured gap by 0.3 eV on average, and was up to about 1 eV too narrow in ionic ones.", "The remaining notes are on the crystal's structure and ground state.", "The gap in r²SCAN+rVV10 is typically 20 to 30% too narrow, by our tests."], "caution": "The crystal's structure or ground state is in some doubt; see the notes after the results.", "structure": {"cell": {"a": 7.244, "b": 4.19, "c": 13.868}, "sites": [["Ba", "4c", 0.1297, 0.25, 0.1419], ["Cd", "4c", 0.3864, 0.25, 0.8915], ["S", "4c", 0.1113, 0.25, 0.7453], ["S", "4c", 0.2327, 0.25, 0.4762]], "relaxed_in": "r²SCAN+rVV10", "starting_structure": "a measured one from the Crystallography Open Database"}, "values": {"refractive_index_at_long_wavelengths": 2.34, "electronic_permittivity": 5.46, "refractive_index_at_589_nm": 2.48, "refractive_index_at_589_nm_by_polarisation": {"along a": 2.49, "along b": 2.46, "along c": 2.48}, "birefringence_at_long_wavelengths": 0.012, "birefringence_at_589_nm": 0.027, "abbe_number": null, "onset_of_direct_absorption_at_1_per_μm_eV": 2.89, "onset_above_band_gap_eV": 0.25, "onset_of_direct_absorption_at_10_per_μm_eV": 3.59, "direct_absorption_at_589_nm_per_μm": 0, "efficiency_of_an_ideal_solar_cell_0.5_μm_thick_by_direct_absorption_percent": 6.3}, "ground_state": {"method": "r²SCAN+rVV10", "program": "dft", "energy_above_hull_meV_per_atom": 12, "magnetic_order": "none"}, "notes_on_the_results": {"notes": ["Every transition is moved up by 0.53 eV, which makes the least direct gap 2.64 eV, as in HSE06. That is also its band gap.", "The transition across r²SCAN+rVV10's least direct gap, at Γ, is forbidden or nearly so: its Kane energy 2|p|²/m is under 0.01 eV. The first transition at that point whose mean Kane energy is 1 eV or more lies 0.07 eV higher.", "Some polarisation reaches 1 per μm at 2.73 eV, and at 3.07 eV all of them do, a spread of 0.33 eV. By axis, it is first reached at 2.73 eV along a, 2.96 eV along b and 3.07 eV along c.", "Up to 10 eV, the mean ε₂, smoothed, has a peak of 7.7 at 6.1 eV.", "The mean index rises by 0.1284 from 656 to 486 nm, for an Abbe number of 11.5, which doesn't count, since the crystal absorbs at or near those wavelengths.", "Sunlight (AM1.5G) offers 4.6 mA/cm² above the band gap of 2.64 eV, of which a film 500 nm thick on a mirror, with no reflection at its front, absorbs 3.0. With only the radiative loss of a perfect absorber with that gap, a film's efficiency would be 6.3%.", "The remaining notes are on the crystal's structure and ground state.", "Learned potentials relaxed some other structures of this formula and put them higher, and DFT didn't calculate them, so one may still be lower."]}, "run_times": {"this_property": ["HSE06 single point with band energies (16 atoms, 30 k-points, bands at 4 k-points): 43 s on 16 vCPUs (AMD EPYC).", "r²SCAN+rVV10 single point with independent-particle optics, 2 runs (16 atoms, 48 k-points): 44 s (1 k-point for the optics, 49 empty bands) and 12 min (96 empty bands) on 4 vCPUs (AMD EPYC).", "Together these used 63 vCPU-minutes."]}}